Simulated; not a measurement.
{"formula": "BiIn3Te4", "space_group": "I4/mmm", "property": "relaxed structure and formation energy", "method": {"name": "r²SCAN+rVV10", "program": "dft", "known_error": "On compounds with a large volume per atom in our tests, it missed measured formation enthalpies by 0.06 eV per atom and volumes by 1.7% on average. Its competing phases and elements may have used any of our builds. Put on one zero, their energies agreed within 0.13 meV per atom in nine of ten, but about one magnetic run in fifty ended in another state."}, "notes": ["A learned potential took the relaxation's first steps, and DFT finished it. No distortion of lower symmetry was looked for, except any that an order of spins or orbitals brings, so the crystal may be unstable against one.", "The values with spin–orbit coupling rest on a further run, with no atom moved. All the others leave it out.", "The hull is built from a list of measured and predicted phases of these elements, in the same method. Most of those were relaxed by a learned potential and then loosely by DFT, which in a few left the potential's cell as it was.", "Without spin–orbit coupling, which lowers free atoms of Tl, Pb, Bi and Po, the cohesive energy is too high.", "The states at the Fermi level are averaged over about 0.1 eV.", "A label such as In1 counts that element's sites, in the structure's order.", "The formation energy is relative to rhombohedral Bi, fcc In and trigonal Te."], "structure": {"cell": {"a": 6.297, "c": 12.495}, "sites": [["Bi", "2a", 0, 0, 0], ["In", "2b", 0, 0, 0.5], ["In", "4d", 0, 0.5, 0.25], ["Te", "4c", 0, 0.5, 0], ["Te", "4e", 0, 0, 0.2505]], "relaxed_in": "r²SCAN+rVV10", "before_relaxation": {"source": "a calculated one from the Alexandria database", "space_group": "I4/mmm", "cell": {"a": 6.432, "c": 12.516}, "sites": [["Bi", "2a", 0, 0, 0], ["In", "2b", 0, 0, 0.5], ["In", "4d", 0, 0.5, 0.25], ["Te", "4c", 0, 0.5, 0], ["Te", "4e", 0, 0, 0.2512]]}}, "values": {"formation_energy_eV_per_atom": -0.321, "energy_above_hull_meV_per_atom": 65, "cohesive_energy_eV_per_atom": 2.88, "band_gap_eV": 0.0, "states_at_fermi_level_per_eV_per_atom": 0.59, "unenhanced_sommerfeld_coefficient_mJ_per_K2_per_mol_of_atoms": 1.4, "density_g_per_cm3": 7.13, "volume_Å3_per_atom": 30.96, "magnetic_order": "none", "formation_energy_with_spin_orbit_eV_per_atom": -0.321, "band_gap_with_spin_orbit_eV": 0.0, "states_at_fermi_level_with_spin_orbit_per_eV_per_atom": 0.54, "dimensions_of_bonding": 3, "is_polar": false, "nearest_neighbours_Å": {"In–Te": 3.12, "Bi–Te": 3.13}, "neighbours": {"Bi": "6 Te (2 at 3.13 and 4 at 3.15 Å) [BiTe₆ octahedron]", "In1": "6 Te (2 at 3.12 and 4 at 3.15 Å) [InTe₆ octahedron]", "In2": "6 Te (2 at 3.12 and 4 at 3.15 Å) [InTe₆ octahedron]", "Te1": "4 In (2 at 3.12 and 2 at 3.15 Å) and 2 Bi at 3.15 Å", "Te2": "5 In (1 at 3.12 and 4 at 3.15 Å) and 1 Bi at 3.13 Å"}, "lowest_mixture_of_other_formulas": [{"formula": "InTe", "space_group": "R3m", "share_of_atoms": 0.667, "formation_energy_eV_per_atom": -0.439, "structure_is_by_analogy": true}, {"formula": "Bi2Te3", "space_group": "R-3m", "share_of_atoms": 0.208, "formation_energy_eV_per_atom": -0.268, "structure_is_from": "the Materials Project"}, {"formula": "BiInTe", "space_group": "Pnma", "share_of_atoms": 0.125, "formation_energy_eV_per_atom": -0.305, "structure_is_from": "OQMD"}], "energy_above_that_mixture_meV_per_atom": 65}, "notes_on_the_results": {"notes": ["Through its 6 Te, Bi shares edges with 12 In, and corners with 4 Bi (Bi–Te–Bi 180°) and 2 In. Through its 6 Te, In1 shares edges with 4 Bi and 8 In, and corners with 2 Bi and 4 In (In–Te–In 180°). Through its 6 Te, In2 shares edges with 4 Bi and 8 In, and corners with 6 In (In–Te–In 180°).", "Another structure of this formula, one from the Materials Project in space group I422, lies 105 meV per atom above the crystal.", "No lower state came from starting with parallel or opposed spins."]}, "run_times": {"relaxation_and_ground_state": ["The learned potential PET-MAD, first guess at the structure, which DFT may not use (8 atoms): 11 s on 4 vCPUs (AMD EPYC).", "r²SCAN+rVV10 single point, 6 runs (8 atoms): from 5 s (128 k-points, light settings) to 20 s (147 k-points, spin-polarised, light settings) on 4 vCPUs, summing to 61 s.", "r²SCAN+rVV10 single point, 2 runs (16 atoms, 64 k-points, spin-polarised, light settings): 6 to 10 s each on 16 vCPUs (AMD EPYC).", "r²SCAN+rVV10 relaxation (8 atoms, 147 k-points, 5 steps): 7 s on 16 vCPUs (AMD EPYC).", "r²SCAN+rVV10 relaxation (8 atoms, 392 k-points, 5 steps): 45 s on 4 vCPUs (Intel Xeon Platinum 8259CL).", "r²SCAN+rVV10 single point with band energies (8 atoms, 200 k-points, bands at 100 k-points): 14 s on 4 vCPUs (AMD EPYC 9R45).", "r²SCAN+rVV10 single point with density of states (8 atoms, 75 k-points, 600-point k-mesh for the density of states): 6 s on 4 vCPUs (AMD EPYC 9R45).", "r²SCAN+rVV10+SOC single point with density of states (8 atoms, 75 k-points, 600-point k-mesh for the density of states): 13 s on 16 vCPUs (AMD EPYC).", "Together these used 19 vCPU-minutes."]}}